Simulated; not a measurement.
{"formula": "Ba5Al5Bi", "space_group": "P-6m2", "property": "orbital make-up of the electronic states", "method": {"name": "r²SCAN, with Löwdin's projections of the states", "program": "our DFT code", "known_error": "In our tests on 61 crystals, our DFT code and VASP agreed within 0.05 eV on a centre and 1 point on a share nine times in ten, but another choice of orbitals often changes a share by 10 to 60% of itself, and typically moves a centre by 0.1 eV, or by 0.3 for an early metal's d and 0.7 for a metal's p."}, "notes": ["Our DFT code projects the states on free atoms' orbitals, made orthogonal by Löwdin's method, and our own script averages over energy, so counts and shares are approximate.", "A shell's centre is the mean energy of the middle 80% of its filled states, over all its element's atoms, and its marks are the means around their 10% and 90% points. Its count includes its share of the bonds, so a formally empty shell has one too.", "Energies are from the Fermi level, and states are counted down to −17 eV. A shell may have gaps between its marks, so its centre is a mean and needn't be a level. Weight in a distant band can pull a mark far out, and the centre too.", "Densities of states are of both spins, and are converged to about 5%, except beside narrow peaks and in dips. Those at the Fermi level are averaged over about 0.1 eV, so beside a steep edge they take in its tail.", "The rest of the states lies in shells that aren't named, such as most elements' outer s, or in no orbital, as between the atoms. Most metals' empty p shells aren't projected on, so their neighbours' counts and shares take in part of that weight.", "The empty d shell of Ba is projected on for the shares, and not for the counts.", "The d shell of Ba is wide enough to take in part of the neighbours' states, so its weight at the Fermi level can be too high.", "These states are calculated without spin–orbit coupling, which would split Ba 5p and Bi 6p."], "caution": "The crystal's structure or ground state is in some doubt; see the notes after the results.", "values": {"filled_shells": {"Ba 5p": {"electrons_per_atom": 6.0, "centre_eV": -14.49, "lower_mark_eV": -15.0, "upper_mark_eV": -13.9}, "Al 3p": {"electrons_per_atom": 2.7, "centre_eV": null, "lower_mark_eV": null, "upper_mark_eV": -0.7}, "Bi 6s": {"electrons_per_atom": 1.8, "centre_eV": -10.57, "lower_mark_eV": -11.0, "upper_mark_eV": -10.5}, "Bi 6p": {"electrons_per_atom": 4.8, "centre_eV": -2.11, "lower_mark_eV": -2.7, "upper_mark_eV": -1.5}}, "states_at_the_fermi_level_per_eV_per_atom": 0.2, "mean_states_per_eV_per_atom_in_ranges_from_the_fermi_level": {"−1.5 to 0 eV": 0.44, "−0.3 to 0 eV": 0.19, "0 to 0.3 eV": 0.48, "0 to 1.5 eV": 0.72}, "shares_at_the_fermi_level_percent": {"Ba 5d": 58, "Al 3p": 30, "Bi 6p": 1, "the rest": 10}, "states_at_the_fermi_level_per_eV_per_atom_of_its_element": {"Ba 5d": 0.25, "Al 3p": 0.13, "Bi 6s": 0.006, "Bi 6p": 0.025}}, "structure": {"cell": {"a": 6.074, "c": 11.286}, "sites": [["Ba", "1a", 0, 0, 0], ["Ba", "2h", "1/3", "2/3", 0.3259], ["Ba", "2i", "2/3", "1/3", 0.2174], ["Al", "2g", 0, 0, 0.3236], ["Al", "3k", 0.8225, 0.1775, 0.5], ["Bi", "1c", "1/3", "2/3", 0]], "relaxed_in": "r²SCAN", "starting_structure": "a calculated one, made by putting other elements into a structure from the Materials Project or the Crystallography Open Database and relaxing it with the learned potential PET-OMat"}, "ground_state": {"method": "r²SCAN", "program": "our DFT code", "energy_above_hull_meV_per_atom": 0, "magnetic_order": "none"}, "notes_on_the_results": {"notes": ["Part of Al 3p lies far down, among the s bands, which pull its lower mark down to −6.9 eV, and can pull its centre too, which comes out at −2.32 eV, so neither is given as a value.", "Within 1.5 eV of the Fermi level the density of states, per eV and atom and averaged over about 0.1 eV, is highest (1.02) at +1.00 eV. Within 1.5 eV of the Fermi level it is lowest (0.15) at −0.05 eV.", "The remaining notes are on the crystal's structure and ground state.", "The ground state's bands, in r²SCAN, touch or overlap only slightly, and that functional can close a real gap."]}, "run_times": {"this_property": ["Our DFT code, r²SCAN single point with density of states, 2 runs (11 atoms, 196 k-points, 1,014-point k-mesh for the density of states): 30 to 32 s each on 16 vCPUs (AMD EPYC).", "Of these, the runs added for the analysis of the shells (methods run: r²SCAN) used 8.0 vCPU-minutes.", "Of these, the runs added for the analysis of the Fermi level (methods run: r²SCAN) used 8.5 vCPU-minutes.", "A calculation may also rest on runs that weren't added for it."]}}